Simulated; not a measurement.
{"formula": "Fe2Pt5Ga", "space_group": "Pbam", "property": "relaxed structure and formation energy", "method": {"name": "r²SCAN", "program": "our DFT code", "known_error": "On magnetic metals in our tests, it missed measured formation enthalpies by 0.08 eV per atom and volumes by 2% on average. Its competing phases and elements may have used any of our builds. Put on one zero, their energies agreed within 0.13 meV per atom in nine of ten, but about one magnetic run in fifty ended in another state."}, "notes": ["A learned potential took the relaxation's first steps, and DFT finished it. No distortion of lower symmetry was looked for, except any that an order of spins or orbitals brings, so the crystal may be unstable against one.", "The values with spin–orbit coupling rest on a further run, with no atom moved and the spins started along c. All the others leave it out. In our tests on six compounds, our DFT code and VASP differed by 0.01 eV per atom on average in the coupling's effect on the formation energy.", "The hull is built from a list of measured and predicted phases of these elements, in the same method. Most of those were relaxed by a learned potential and then loosely by DFT, which in a few left the potential's cell as it was.", "In our tests the cohesive energies of 22 transition metals missed by 0.4 eV per atom on average, and a compound carries its elements' errors in proportion.", "The states at the Fermi level are averaged over about 0.1 eV.", "A label such as Pt1 counts that element's sites, in the structure's order.", "The formation energy is relative to ferromagnetic bcc Fe, fcc Pt and α-Ga.", "Our list of phases has no other structure of this formula, so none was compared.", "r²SCAN puts the magnetic metals Cr, Fe and Co too low in energy beside many of their compounds, so one that has been made can seem unstable, most of all where that element is among its competing phases. In our tests, the formation energies of CoSb, Co₂P, Zr₂Co, HfCo₂, FeGe, FeSi and Cr₃Si lay about 0.1 to 0.2 eV per atom above measured ones, but those of Pt's alloys with Cr or Fe (CrPt₃, FePt, FePt₃ and Fe₃Pt) lay about as far below.", "A non-collinear magnetic order, of which none was calculated, may be lower.", "r²SCAN can give a metal moments that are too large, or that the real one lacks, and can choose the wrong order."], "values": {"formation_energy_eV_per_atom": -0.418, "energy_above_hull_meV_per_atom": 1, "cohesive_energy_eV_per_atom": 5.49, "band_gap_eV": 0.0, "states_at_fermi_level_per_eV_per_atom": 0.45, "unenhanced_sommerfeld_coefficient_mJ_per_K2_per_mol_of_atoms": 1.06, "density_g_per_cm3": 16.55, "volume_Å3_per_atom": 14.51, "magnetic_order": "antiferromagnetic", "kind_of_order_is_decided_in_this_method": true, "net_moment_μB_per_formula_unit": 0.0, "formation_energy_with_spin_orbit_eV_per_atom": -0.392, "band_gap_with_spin_orbit_eV": 0.0, "states_at_fermi_level_with_spin_orbit_per_eV_per_atom": 0.45, "dimensions_of_bonding": 3, "is_polar": false, "nearest_neighbours_Å": {"Pt–Ga": 2.57, "Fe–Pt": 2.66}, "neighbours": {"Fe": "10 Pt at 2.66 to 2.80 Å and 2 Ga at 2.98 Å [cuboctahedron]", "Pt1": "4 Fe at 2.70 Å, 2 Ga at 2.73 Å and 6 Pt (2 at 2.78 and 4 at 2.81 Å) [cuboctahedron]", "Pt2": "2 Ga at 2.57 Å, 4 Fe at 2.69 to 2.80 Å and 6 Pt (4 at 2.81 and 2 at 2.86 Å)", "Pt3": "1 Ga at 2.60 Å, 4 Fe (2 at 2.66 and 2 at 2.73 Å) and 7 Pt at 2.73 to 2.86 Å [cuboctahedron]", "Ga": "8 Pt (4 at 2.57, 2 at 2.60 and 2 at 2.73 Å) and 4 Fe at 2.98 Å [cuboctahedron]"}, "shortest_distances_of_other_pairs_Å": {"Fe–Fe": 3.64, "Ga–Ga": 3.98}, "lowest_mixture_of_other_formulas": [{"formula": "FePt", "space_group": "P4/mmm", "share_of_atoms": 0.375, "formation_energy_eV_per_atom": -0.341, "structure_is_from": "the Materials Project"}, {"formula": "Pt2Ga", "space_group": "Pnma", "share_of_atoms": 0.375, "formation_energy_eV_per_atom": -0.576, "structure_is_by_analogy": true}, {"formula": "FePt3", "space_group": "Pm-3m", "share_of_atoms": 0.25, "formation_energy_eV_per_atom": -0.297, "structure_is_from": "the Materials Project"}], "energy_above_that_mixture_meV_per_atom": 1}, "structure": {"cell": {"a": 5.452, "b": 10.716, "c": 3.975}, "sites": [["Fe", "4g", 0.196, 0.1376, 0], ["Pt", "2b", 0, 0, 0.5], ["Pt", "4g", 0.2062, 0.3897, 0], ["Pt", "4h", 0.0528, 0.7416, 0.5], ["Ga", "2d", 0, 0.5, 0.5]], "relaxed_in": "r²SCAN", "before_relaxation": {"source": "a calculated one from the Alexandria database", "space_group": "Pbam", "cell": {"a": 5.509, "b": 10.803, "c": 3.991}, "sites": [["Fe", "4g", 0.2044, 0.1369, 0], ["Pt", "2b", 0, 0, 0.5], ["Pt", "4g", 0.2121, 0.3887, 0], ["Pt", "4h", 0.0421, 0.7433, 0.5], ["Ga", "2d", 0, 0.5, 0.5]]}}, "run_times": {"relaxation_and_ground_state": ["The learned potential PET-OMat, first guess at the structure, which DFT may not use (16 atoms): 7 s on 4 vCPUs (AMD EPYC).", "Our DFT code, r²SCAN single point, 2 runs (16 atoms): 26 s (192 k-points, light settings) and 38 s (48 k-points, spin-polarised) on 4 vCPUs (Intel Xeon).", "Our DFT code, r²SCAN single point, 18 runs (spin-polarised): from 24 s (16 atoms, 192 k-points, light settings) to 3.0 min (32 atoms, 240 k-points) on 16 vCPUs (Intel Xeon), summing to 16 min.", "Our DFT code, r²SCAN relaxation, 4 runs (spin-polarised): from 52 s (16 atoms, 180 k-points, 5 steps) to 89 s (32 atoms, 96 k-points, 5 steps) on 16 vCPUs (Intel Xeon), summing to 4.6 min.", "Our DFT code, r²SCAN single point with band energies (32 atoms, 240 k-points, bands at 108 k-points, spin-polarised): 3.1 min on 16 vCPUs (Intel Xeon).", "Our DFT code, r²SCAN single point with density of states (32 atoms, 54 k-points, 432-point k-mesh for the density of states, spin-polarised): 70 s on 16 vCPUs (Intel Xeon).", "Our DFT code, r²SCAN+SOC single point with density of states (32 atoms, 54 k-points, 432-point k-mesh for the density of states): 6.7 min on 16 vCPUs (Intel Xeon).", "Together these used 8.4 vCPU-hours."]}}